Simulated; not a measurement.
{"formula": "Ho3NiGe2", "space_group": "Pnma", "property": "Bader charges", "method": {"name": "r²SCAN, with Bader's analysis of the density", "program": "our DFT code", "known_error": "In our tests on ten compounds of lanthanides with 4f in the core, our DFT code's charge on the lanthanide was 0.03 to 0.08 e higher than VASP's, and no other element's differed by more."}, "notes": ["Sites are numbered by element in the order of the structure's list, and are given only where an element's atoms differ by 0.05 e or more.", "A Bader charge is not an oxidation state: in a salt it's usually smaller, and in an alloy it also counts how the atoms share the space.", "Our own script averages the atoms' charges, and gives any maximum of the density on a bond between two like atoms of a non-metal or metalloid to those atoms.", "Electrons between the atoms, as in an electride, count as an atom's unless the density has a maximum there.", "The remaining notes are on the crystal's structure and ground state.", "Ho is calculated as trivalent, with its 4f electrons held in the core, so their moment and levels are left out. Its PAW file is pslibrary's, regenerated with an added f projector that was set by agreement with VASP."], "caution": "The crystal's structure or ground state is in some doubt; see the notes after the results.", "values": {"mean_charges_e": {"Ho": 1.46, "Ni": -0.97, "Ge": -1.71}, "charges_of_unlike_sites_e": {"Ho1": 1.51, "Ho2": 1.43, "Ho3": 1.45, "Ge1": -1.84, "Ge2": -1.57}, "mean_basin_volumes_Å3": {"Ho": 18.1, "Ni": 18.1, "Ge": 28.9}}, "structure": {"cell": {"a": 11.28, "b": 4.129, "c": 11.184}, "sites": [["Ho", "4c", 0.0583, 0.25, 0.1272], ["Ho", "4c", 0.2204, 0.25, 0.8027], ["Ho", "4c", 0.3806, 0.25, 0.056], ["Ni", "4c", 0.1282, 0.25, 0.3666], ["Ge", "4c", 0.3071, 0.25, 0.4959], ["Ge", "4c", 0.4822, 0.25, 0.8126]], "relaxed_in": "r²SCAN", "starting_structure": "a calculated one from the Materials Project"}, "ground_state": {"method": "r²SCAN", "program": "our DFT code", "energy_above_hull_meV_per_atom": 0, "magnetic_order_without_4f_moments": "ferromagnetic", "kind_of_order_is_decided_in_this_method": false}, "notes_on_the_results": {"notes": ["The remaining notes are on the crystal's structure and ground state.", "The magnetic order is undecided, since a rougher run with opposed spins, which are slight within the atomic spheres, ended near or below parallel spins and wasn't followed up. DFT often gives a metal weak moments, outside its 4f shells, that the real one lacks, so this one's may not be real. In the real crystal, ordered 4f spins can induce such weak moments, and set their order."]}, "run_times": {"this_property": ["Our DFT code, r²SCAN single point with Bader charges (24 atoms, 192 k-points, spin-polarised): 2.5 min on 16 vCPUs (AMD EPYC)."]}}